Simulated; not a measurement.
{"title": "Selective deposition: binding and first reactions of Hf(NEtMe)₄ [tetrakis(ethylmethylamido)hafnium] on Ru(0001), with a quarter layer of O in hcp hollows (2×2)", "notation": "A star marks what is bound to the surface. NEtMe is ethylmethylamido.", "series": [{"series": "Selective deposition: Hf(NEtMe)₄ [tetrakis(ethylmethylamido)hafnium] on each surface", "what_changes": "the surface"}, {"series": "Selective deposition: each precursor on Ru(0001), with a quarter layer of O in hcp hollows (2×2)", "what_changes": "the precursor"}], "method": {"slab": "The slab was cut from the bulk crystal, with 4 atomic layers. The lowest 2 are held at the bulk's places. For this record DFT relaxed all but the 32 held atoms of the slab's 68 (Ru₆₄O₄), in a periodic cell of 10.79 by 10.79 Å at 120° (1.01 nm²) that is 30 Å high.", "dft": "Plane-wave PAW DFT, with a cutoff of 540 eV (around which the plane waves fade out), a 3×3 mesh of k-points shifted from Γ by 0.5 and 0.5 of a step, Gaussian smearing of 0.2 eV and a dipole correction. Each gas is one molecule in a box, at the same cutoff. Structures were converged on r²SCAN+rVV10's own forces, to 0.03 eV/Å unless a doubt says otherwise, by our optimiser, in which a learned potential only chooses the next point. Each energy is then a single point with a search for lower electronic states, magnetic ones included. The values in optB88-vdW, rev-vdW-DF2 and RPBE are such single points on r²SCAN+rVV10's structures, and not those methods' own minima or saddles. RPBE has no dispersion term, so can put a state that dispersion binds, as it does a large adsorbed molecule, far too high.", "search_for_poses": "Poses of the whole molecule were proposed by the learned potential PET-MAD-S 1.6.0 and another learned potential, from 240 starts and by brief heating. DFT relaxed 7 of the lowest. The bound state is the lowest that stayed whole, of those and of the reactions' own starts, and a lower one may exist.", "search_for_reactions": "The sorts of reaction were chosen by rule, from the molecule's groups and the face's sites. Each was searched with the potential PET-MAD (PET-MAD-S 1.6, learned from r²SCAN without spin), with D3(BJ) added, from many docked starts at a few sites of each kind and from the lowest poses, by climbing from half-made bonds and by driving them. DFT followed the likeliest paths of the likeliest sorts, going by their tops and by how firmly their products are held. A product is its own path's, and a lower one may lie at another site. A saddle has a negative curvature in DFT, and was followed down on both sides. No barrier was searched for between the gas, the bound state and a path's own start. A lower path, or another reaction altogether, may exist.", "warnings": "The optimiser's points go through the program's interface for dynamics, which can warn of a trajectory's energy whenever the search jumps to an unrelated structure. A real change of electronic state at a given structure shows against its single point, and is then listed as a doubt.", "states": "All of these are r²SCAN+rVV10's, unless a key names another method. An atom's number is its place in the cell, and a bonded neighbour is any atom within about 1.3 times the sum of the covalent radii, which at a saddle can be a mere contact. Energies count from the surface before the step, with any arriving gas far away. An imaginary wavenumber is from DFT's curvature along a direction that the optimiser's model gave, so its size is a lower limit. Where a molecule has no bound empty level, its LUMO is a state of its box. A d band's centre is taken from 10 eV below the Fermi level to 5 eV above. The dipole is the whole cell's, and is positive where its positive end is on top. Lists of vibrations hold the other atoms still, and so can give a smaller imaginary one. Positions are those of the molecule and the atoms that hold it, with the vacuum along +z."}, "known_errors": ["This method's transition states missed our check against measurements: r²SCAN+rVV10 put 18 of 19, mostly of small molecules on silicon and metals, lower against the gas than experiments do, and was off by 0.38 eV on average (76% of their mean size, or 3.7 decades in a rate at 250 °C), and rev-vdW-DF2 by 0.30 eV (59%). A second check judged r²SCAN+rVV10's mean errors by pass marks that we fixed beforehand. Its measurements are mostly of small molecules, and its desorptions mostly of weakly bound ones, near 200 K. The 55 free-energy barriers to desorption from metals were 22% off, mostly too high, which passes, but is no better than guessing one value for all (rev-vdW-DF2 was 30% off, mostly too low, and misses). Without Au and Ag r²SCAN+rVV10's error is 32%, which would miss. The 31 on bare oxides and graphite were 18% off, which passes (rev-vdW-DF2 was 29% off, and misses). The 20 prefactors of desorption were 1.5 decades off, mostly too high, which only just passes, but is no better than guessing one value for all. The 16 free-energy barriers to a first reaction on metals were 26% off, mostly too low, which misses (rev-vdW-DF2 was 26% off, mostly too low, and misses). The 14 free-energy barriers to a layer's decomposition on metals were 51% off, mostly too high, which misses, and is no better than guessing one value for all (rev-vdW-DF2 was 50% off, and misses). The worst was four times too high, in a perfect layer that left its fragments no free site, and 3 more layers gave no value. The 10 chances that a precursor reacts at a collision were 4.2 decades off, too high in 8, which misses, and is no better than guessing one value for all (rev-vdW-DF2 was 4.0 decades off, too high in 8, and misses). About half of those references are our estimates from the dose that saturates a face, whereas the calculation is for its best site. The 12 chances that H₂ or CH₄ reacts at a collision with a metal were 1.6 decades off, too high in 12, which passes (rev-vdW-DF2 was 1.0 decades off, too high in 10, and passes). The 43 full layers' densities were 27% off, which misses. On metals the outcome was right for 42 of 43 molecules that react on heating, and 18 of 27 that leave whole, which misses. Another 5 of its slowest cases hadn't ended. No rate was checked for a precursor of Mo, Ru or Hf, on a native oxide, or for any precursor on a layer.", "In r²SCAN+rVV10, 39 bound states moved by 0.02 eV on average (1% of the binding), and by 0.2 eV at most. The tops of 34 fastest reactions moved by 0.11 eV (11% of the barrier): four were lower by 0.1 to 0.5 eV, and three were higher, the worst by 0.8 and 1.2 eV. Once a slower reaction's top fell by 0.5 eV, which made it the fastest. Both searches share their potentials and their rules for sites, so they can miss the same path.", "Outside the rates, energies are electronic ones, extrapolated to no smearing, with no zero-point, thermal or entropy terms and no spin–orbit coupling. They hold for this slab and coverage, and the slab's size wasn't varied for this case.", "The face is one ideal slab, without steps, defects or impurities other than any that its description names, and it carries one such molecule in each cell.", "These are calculated steps on ideal slabs, and no forecast of whether or where a film grows, even where the methods agree. A rule that we built on such steps called 22 of 50 published cases of selective deposition rightly (44%), where always saying “no selectivity” gets 25."], "doubts": ["Some of these results are doubtful; see the notes after them."], "binding": {"value": {"quantity": "adsorption energy, which is negative where it binds. With its sign turned it's the barrier to desorption, if none lies in the way of adsorption", "eV": {"r²SCAN+rVV10": -3.12, "optB88-vdW": -2.84, "rev-vdW-DF2": -2.51, "RPBE": 1.42}, "agreement": "The slab's 3 methods with dispersion agree on the sign, and span 0.61 eV, or 20% of r²SCAN+rVV10's value. RPBE, without dispersion, has the opposite sign to r²SCAN+rVV10."}, "relaxed_poses_above_the_lowest_in_r²SCAN+rVV10_eV": "0.00, 0.11, 0.38, 0.42, 0.43, 0.44, 0.60. These are the relaxations' own energies, before any search for a lower magnetic state.", "held_by": "1 bond between its Hf and the face's O, 1 bond between its Hf and the face's Ru and 2 bonds between its N and the face's Ru", "shortest_distances_Å": {"its Hf to the face's O": 2.14, "its Hf to the face's Ru": 2.9, "its N to the face's Ru": 2.29}, "its_most_stretched_bond": "Hf–N, by 18%", "states": {"the surface alone": {"bonded_neighbours_Å": {"Ru52": "O66 2.00, 9 Ru at 2.54 to 2.86", "O66": "Ru51 2.00, Ru63 2.00, Ru52 2.00"}, "bader_charges_e": {"Ru52": 0.24, "O66": -0.93}, "work_function_eV": 5.29, "d_band_centres_from_the_fermi_level_eV": {"Ru52": -1.88}, "dipole_e_Å": -0.09}, "the free molecule": {"bonded_neighbours_Å": {"Hf69": "N84 2.03, N72 2.04, N108 2.05, N96 2.05"}, "bader_charges_e": {"Hf69": 2.41}, "homo_lumo_gap_eV": {"r²SCAN+rVV10": 4.32}}, "the bound molecule": {"bonded_neighbours_Å": {"Ru52": "O66 2.08, 9 Ru at 2.53 to 2.84, Hf69 2.90", "O66": "Ru51 2.07, Ru63 2.07, Ru52 2.08, Hf69 2.14", "Hf69": "N96 2.04, N108 2.06, N84 2.35, N72 2.40, O66 2.14, Ru52 2.90"}, "bader_charges_e": {"Ru52": 0.02, "O66": -1.1, "Hf69": 2.44, "sum over the atoms from the gas": 0.32}, "work_function_eV": 3.9, "dipole_e_Å": 0.68}}, "vibrations": {"method": "r²SCAN+rVV10, harmonic, with imaginary wavenumbers written as negative", "moving_atoms": "C12H32HfN4O4", "zero_point_energy_less_the_reactants_eV": 0.14, "wavenumbers_per_cm": [3160, 3153, 3115, 3113, 3109, 3099, 3092, 3090, 3088, 3085, 3065, 3063, 3062, 3051, 3044, 3043, 3042, 3036, 3022, 3021, 3015, 2997, 2997, 2985, 2985, 2973, 2942, 2929, 2927, 2922, 2919, 2906, 1514, 1508, 1501, 1499, 1496, 1493, 1491, 1489, 1484, 1481, 1477, 1476, 1475, 1471, 1467, 1466, 1459, 1456, 1450, 1449, 1439, 1434, 1428, 1426, 1384, 1379, 1377, 1375, 1369, 1368, 1366, 1356, 1341, 1331, 1323, 1317, 1227, 1224, 1192, 1190, 1150, 1143, 1132, 1129, 1128, 1124, 1117, 1114, 1094, 1088, 1085, 1080, 1059, 1055, 1033, 1033, 1002, 989, 970, 962, 882, 872, 830, 819, 805, 803, 798, 788, 575, 569, 531, 530, 519, 501, 497, 485, 462, 448, 439, 424, 421, 416, 410, 408, 406, 405, 395, 392, 390, 387, 372, 335, 325, 308, 287, 284, 271, 267, 256, 245, 243, 230, 227, 221, 215, 208, 196, 192, 186, 180, 169, 165, 148, 130, 127, 117, 115, 108, 105, 90, 84, 78, 67, 56, 48, 40, 28]}, "positions_Å": "Ru51 -1.30 5.40 12.33; Ru52 -2.70 7.86 12.29; Ru56 -0.06 7.77 12.44; Ru63 -4.10 5.40 12.33; Ru64 -5.34 7.76 12.45; O66 -2.69 6.25 13.60; Hf69 -2.72 7.68 15.19; C70 0.50 8.61 16.89; C71 0.49 8.63 15.37; N72 -0.37 7.62 14.70; C73 0.09 6.31 15.19; H74 -0.52 8.70 17.29; H75 0.97 7.72 17.31; H76 1.07 9.48 17.24; H77 1.53 8.48 15.02; H78 0.20 9.61 15.03; H79 -0.44 5.49 14.70; H80 1.17 6.17 15.02; H81 -0.09 6.20 16.26; C82 -5.84 6.14 16.71; C83 -5.57 6.27 15.22; N84 -5.03 7.57 14.73; C85 -5.82 8.64 15.37; H86 -6.71 6.73 17.02; H87 -4.98 6.44 17.32; H88 -6.06 5.10 16.93; H89 -4.88 5.48 14.91; H90 -6.52 6.06 14.72; H91 -6.88 8.57 15.09; H92 -5.45 9.62 15.06; H93 -5.76 8.59 16.46; C94 -1.73 3.76 16.72; C95 -2.83 4.73 16.28; N96 -2.61 6.16 16.55; C97 -2.29 6.39 17.95; H98 -2.01 2.76 16.40; H99 -1.61 3.74 17.81; H100 -0.76 3.99 16.27; H101 -2.98 4.60 15.21; H102 -3.76 4.42 16.77; H103 -2.21 7.45 18.16; H104 -1.34 5.93 18.23; H105 -3.06 5.96 18.61; C106 -3.05 11.91 15.81; C107 -2.13 10.70 15.93; N108 -2.79 9.44 16.26; C109 -3.52 9.53 17.51; H110 -3.43 12.26 16.77; H111 -3.90 11.69 15.15; H112 -2.48 12.75 15.37; H113 -1.35 10.91 16.69; H114 -1.61 10.57 14.99; H115 -4.33 10.27 17.46; H116 -2.85 9.82 18.34; H117 -3.98 8.57 17.77"}, "reactions": [{"sort": "scission of one of its C–H bonds on the face's metal atoms", "equation": "Hf(NEtMe)₄ → C₁₂H₃₁HfN₄* + H*, by C–H scission, on the face's metal atoms", "reacting_bonds": {"where_the_path's_search_began": "at a C bonded to one C, two H and one N, over one Ru atom", "bonds_to_break": ["C71–H77"], "pairs_that_the_search_drew_together": ["H77–Ru64", "C71–Ru64"]}, "outcome": "One saddle was found on the path. The product has a lower form, which a learned potential found and DFT relaxed, and the way to it wasn't calculated. The reaction energy is that form's.", "doubts": ["Some of these results are doubtful; see the notes after them."], "values": [{"quantity": "barrier, from the bound molecule to the highest saddle", "eV": {"r²SCAN+rVV10": 0.39, "optB88-vdW": 0.44, "rev-vdW-DF2": 0.38, "RPBE": 0.13}, "agreement": "The slab's 3 methods with dispersion span 0.06 eV, or 15% of r²SCAN+rVV10's value."}, {"quantity": "energy of the highest saddle, from the reactants apart", "eV": {"r²SCAN+rVV10": -2.73, "optB88-vdW": -2.41, "rev-vdW-DF2": -2.13, "RPBE": 1.55}, "agreement": "The slab's 3 methods with dispersion agree on the sign, and span 0.60 eV, or 22% of r²SCAN+rVV10's value. RPBE, without dispersion, has the opposite sign to r²SCAN+rVV10."}, {"quantity": "reaction energy with all the products on the surface, from the reactants apart", "eV": {"r²SCAN+rVV10": -2.95, "optB88-vdW": -2.64, "rev-vdW-DF2": -2.37, "RPBE": 1.19}, "agreement": "The slab's 3 methods with dispersion agree on the sign, and span 0.58 eV, or 20% of r²SCAN+rVV10's value. RPBE, without dispersion, has the opposite sign to r²SCAN+rVV10."}], "states": [{"state": "the path's start", "is": "a minimum", "energy_eV": -2.92, "lengths_Å": {"C71–H77": 1.19, "H77–Ru64": 1.97, "C71–Ru64": 3.01}, "bonded_neighbours_Å": {"Ru64": "H77 1.97, 9 Ru at 2.57 to 2.71", "C71": "H78 1.10, H77 1.19, N72 1.40, C70 1.52", "H77": "C71 1.19, Ru64 1.97"}, "bader_charges_e": {"Ru64": 0.0, "C71": 0.45, "H77": -0.09, "sum over the atoms from the gas": 0.39}, "work_function_eV": 3.78, "dipole_e_Å": 0.74, "other_bonds_since_the_reactants": "Ru54–N84, Ru62–H102 and O65–Hf69 formed"}, {"state": "the saddle", "is": "a saddle", "energy_eV": -2.73, "lengths_Å": {"C71–H77": 1.71, "H77–Ru64": 1.69, "C71–Ru64": 3.27}, "imaginary_wavenumber_per_cm": 281, "bonded_neighbours_Å": {"Ru64": "H77 1.69, 9 Ru at 2.57 to 2.71", "C71": "H78 1.09, N72 1.31, C70 1.49", "H77": "Ru64 1.69"}, "bader_charges_e": {"Ru64": 0.03, "C71": 0.65, "H77": -0.18, "sum over the atoms from the gas": 0.54}, "work_function_eV": 3.37, "dipole_e_Å": 0.98, "other_bonds_since_the_reactants": "Ru50–Hf69, Ru54–N84 and O65–Hf69 formed"}, {"state": "the path's end", "is": "a minimum", "energy_eV": -2.81, "lengths_Å": {"C71–H77": 2.61, "H77–Ru64": 1.63, "C71–Ru64": 3.83}, "bonded_neighbours_Å": {"Ru64": "H77 1.63, 9 Ru at 2.54 to 2.71", "C71": "H78 1.09, N72 1.28, C70 1.48", "H77": "Ru64 1.63"}, "bader_charges_e": {"Ru64": 0.05, "C71": 0.74, "H77": -0.23, "sum over the atoms from the gas": 0.61}, "work_function_eV": 3.28, "dipole_e_Å": 1.03, "other_bonds_since_the_reactants": "Ru50–Hf69, Ru54–N84 and O65–Hf69 formed"}, {"state": "the settled product", "bonded_neighbours_Å": {"Ru64": "9 Ru at 2.55 to 2.71", "C71": "H78 1.09, N72 1.28, C70 1.49", "H77": "Ru58 1.86, Ru63 1.88, Ru59 1.92"}, "bader_charges_e": {"Ru64": -0.04, "C71": 0.69, "H77": -0.26}, "work_function_eV": 3.32, "dipole_e_Å": 1.02}], "vibrations_at_its_top": {"method": "r²SCAN+rVV10, harmonic, with imaginary wavenumbers written as negative", "moving_atoms": "C12H32HfN4O", "zero_point_energy_less_the_reactants_eV": -0.1, "wavenumbers_per_cm": [3172, 3112, 3106, 3102, 3099, 3098, 3097, 3094, 3092, 3089, 3087, 3081, 3057, 3045, 3038, 3028, 3026, 3017, 3016, 3012, 3001, 2992, 2990, 2982, 2966, 2960, 2958, 2915, 2878, 2781, 2385, 1657, 1513, 1504, 1504, 1499, 1499, 1493, 1487, 1483, 1480, 1479, 1478, 1475, 1473, 1469, 1467, 1465, 1456, 1451, 1444, 1439, 1435, 1422, 1419, 1418, 1417, 1387, 1385, 1381, 1373, 1372, 1366, 1363, 1323, 1321, 1228, 1223, 1210, 1193, 1180, 1177, 1165, 1151, 1127, 1125, 1124, 1120, 1112, 1097, 1097, 1082, 1071, 1059, 1054, 1032, 1014, 1011, 1000, 984, 950, 886, 883, 880, 826, 824, 816, 799, 680, 628, 593, 577, 569, 542, 449, 438, 401, 395, 386, 382, 364, 348, 342, 324, 322, 317, 304, 296, 278, 273, 251, 241, 222, 216, 206, 200, 196, 191, 183, 178, 176, 168, 156, 154, 146, 143, 133, 127, 108, 100, 95, 90, 89, 69, 61, 50, 48, 42, 34, -281]}, "positions_Å": {"the saddle": "Ru50 5.38 12.56 12.34; Ru54 8.04 12.44 12.43; Ru64 5.39 7.80 12.28; O65 5.39 10.90 13.61; Hf69 5.85 11.47 15.58; C70 6.19 7.02 16.02; C71 6.10 8.39 15.42; N72 5.34 9.35 15.87; C73 4.15 9.00 16.64; H74 6.73 7.10 16.97; H75 5.21 6.59 16.22; H76 6.75 6.36 15.36; H77 5.40 7.83 13.97; H78 7.00 8.72 14.88; H79 3.75 9.90 17.10; H80 3.39 8.57 15.98; H81 4.37 8.28 17.44; C82 8.79 14.28 15.96; C83 7.53 13.56 15.49; N84 7.73 12.28 14.78; C85 8.82 11.51 15.42; H86 9.51 14.34 15.14; H87 9.26 13.77 16.80; H88 8.53 15.29 16.26; H89 6.93 13.39 16.42; H90 6.94 14.22 14.86; H91 9.79 11.93 15.18; H92 8.82 10.49 15.04; H93 8.70 11.49 16.51; C94 1.84 12.25 16.21; C95 3.06 12.15 15.30; N96 4.28 12.74 15.78; C97 4.14 14.14 16.14; H98 1.48 13.28 16.28; H99 2.08 11.89 17.21; H100 1.04 11.64 15.79; H101 3.22 11.10 15.03; H102 2.76 12.66 14.31; H103 5.12 14.57 16.37; H104 3.51 14.26 17.03; H105 3.70 14.72 15.32; C106 8.29 10.57 19.10; C107 7.15 10.18 18.16; N108 6.41 11.29 17.59; C109 5.87 12.15 18.63; H110 8.86 9.68 19.38; H111 7.92 11.03 20.02; H112 8.97 11.28 18.63; H113 6.47 9.51 18.71; H114 7.57 9.58 17.34; H115 6.66 12.72 19.16; H116 5.33 11.57 19.39; H117 5.18 12.88 18.21", "the settled product": "Ru50 5.39 12.56 12.35; Ru58 5.39 3.18 12.37; Ru59 4.09 5.43 12.36; Ru63 6.69 5.43 12.36; Ru64 5.39 7.80 12.26; O65 5.36 10.89 13.61; Hf69 5.94 11.44 15.54; C70 5.64 6.82 15.75; C71 6.08 8.22 15.49; N72 5.39 9.27 15.74; C73 4.03 9.11 16.24; H74 4.63 6.64 15.37; H75 6.33 6.12 15.30; H76 5.61 6.65 16.84; H77 5.42 4.65 13.51; H78 7.09 8.37 15.10; H79 3.69 10.06 16.66; H80 3.37 8.82 15.42; H81 3.97 8.36 17.03; C82 8.41 13.73 17.02; C83 8.21 13.59 15.51; N84 7.85 12.25 14.99; C85 8.78 11.24 15.52; H86 9.32 13.23 17.36; H87 7.57 13.32 17.59; H88 8.51 14.79 17.25; H89 7.44 14.28 15.17; H90 9.13 13.91 15.01; H91 9.81 11.46 15.23; H92 8.56 10.26 15.09; H93 8.74 11.18 16.61; C94 1.93 12.65 16.17; C95 3.07 12.40 15.20; N96 4.39 12.74 15.67; C97 4.58 14.12 16.06; H98 1.86 13.70 16.46; H99 2.07 12.06 17.08; H100 0.99 12.37 15.70; H101 3.05 11.36 14.89; H102 2.84 13.02 14.27; H103 5.61 14.29 16.38; H104 3.93 14.41 16.90; H105 4.38 14.81 15.23; C106 7.93 10.55 19.27; C107 6.93 10.12 18.20; N108 6.15 11.20 17.61; C109 5.31 11.82 18.62; H110 8.62 11.31 18.87; H111 8.52 9.70 19.60; H112 7.44 10.98 20.14; H113 6.24 9.38 18.65; H114 7.47 9.59 17.42; H115 5.88 12.40 19.36; H116 4.73 11.07 19.18; H117 4.60 12.51 18.15"}, "notes_on_the_results": {"doubts": ["In the saddle the molecule comes within 2.1 Å of its periodic image, so the values are those of a crowded layer."]}}, {"sort": "scission of its Hf–NEtMe bond", "equation": "Hf(NEtMe)₄ → Hf(NEtMe)₃* + NEtMe*", "reacting_bonds": {"where_the_path's_search_began": "with the molecule's Hf brought to an O atom bonded to three Ru, and its N to a Ru atom bonded to nine Ru", "bonds_to_break": ["Hf69–N84"], "pairs_that_the_search_drew_together": ["Hf69–O66", "N84–Ru64"]}, "outcome": "One saddle was found on the path. The product has a lower form, which a learned potential found and DFT relaxed, and the way to it wasn't calculated. The reaction energy is that form's.", "doubts": ["Some of these results are doubtful; see the notes after them."], "values": [{"quantity": "barrier, from the bound molecule to the highest saddle", "eV": {"r²SCAN+rVV10": 0.17, "optB88-vdW": 0.15, "rev-vdW-DF2": 0.14, "RPBE": 0.2}, "agreement": "The slab's 3 methods with dispersion span 0.03 eV, or 18% of r²SCAN+rVV10's value."}, {"quantity": "energy of the highest saddle, from the reactants apart", "eV": {"r²SCAN+rVV10": -2.94, "optB88-vdW": -2.69, "rev-vdW-DF2": -2.38, "RPBE": 1.62}, "agreement": "The slab's 3 methods with dispersion agree on the sign, and span 0.56 eV, or 19% of r²SCAN+rVV10's value. RPBE, without dispersion, has the opposite sign to r²SCAN+rVV10."}, {"quantity": "reaction energy with all the products on the surface, from the reactants apart", "eV": {"r²SCAN+rVV10": -3.16, "optB88-vdW": -2.9, "rev-vdW-DF2": -2.59, "RPBE": 1.42}, "agreement": "The slab's 3 methods with dispersion agree on the sign, and span 0.57 eV, or 18% of r²SCAN+rVV10's value. RPBE, without dispersion, has the opposite sign to r²SCAN+rVV10."}], "states": [{"state": "the saddle", "is": "a saddle", "energy_eV": -2.94, "lengths_Å": {"Hf69–N84": 3.03, "Hf69–O66": 2.11, "N84–Ru64": 2.11}, "imaginary_wavenumber_per_cm": 69, "bonded_neighbours_Å": {"Ru64": "N84 2.11, 9 Ru at 2.66 to 2.76", "O66": "Ru63 2.05, Ru51 2.07, Ru52 2.09, Hf69 2.11", "Hf69": "N96 2.04, N108 2.06, N72 2.19, O66 2.11, Ru52 2.84, Ru56 3.43", "N84": "C85 1.46, C83 1.47, Ru64 2.11"}, "bader_charges_e": {"Ru64": 0.23, "O66": -1.1, "Hf69": 2.38, "N84": -1.06, "sum over the atoms from the gas": 0.38}, "work_function_eV": 3.89, "dipole_e_Å": 0.7, "other_bonds_since_the_reactants": "Ru52–Hf69, Ru56–Hf69 and Ru56–N72 formed"}, {"state": "the settled product", "bonded_neighbours_Å": {"Ru64": "N84 1.97, 9 Ru at 2.70 to 2.74", "O66": "Ru52 2.08, Ru63 2.08, Ru51 2.08, Hf69 2.09", "Hf69": "N96 2.05, N108 2.05, N72 2.12, O66 2.09, Ru52 2.87, Ru56 3.23, Ru51 3.47", "N84": "C85 1.45, C83 1.46, Ru64 1.97"}, "bader_charges_e": {"Ru64": 0.27, "O66": -1.11, "Hf69": 2.36, "N84": -1.01}, "work_function_eV": 3.72, "dipole_e_Å": 0.79}], "notes_on_the_results": {"doubts": ["In the saddle the molecule comes within 2.2 Å of its periodic image, so the values are those of a crowded layer."]}}], "other_sorts_that_were_searched": [{"sort": "scission of one of its C–H bonds at the face's O", "equation": "Hf(NEtMe)₄ → C₁₂H₃₁HfN₄* + H*, by C–H scission, with the H going to the face's O", "outcome": "The potential ranked it behind those above, so DFT didn't follow it."}], "rates": {"about": "Rates are by transition-state theory, from each named method's energies on r²SCAN+rVV10's structures, with a value for each temperature. The spread is the range of the methods' logarithms. rev-vdW-DF2 and optB88-vdW are close kin, so their agreement shows little. Gases are ideal, with their translation, rigid rotation, symmetry number and spin. Calculated vibrations are r²SCAN+rVV10's harmonic ones, of the whole molecule and of the surface's light atoms that it engages. A small imaginary one counts as real, and any under 50 cm⁻¹ is raised to that. Estimated vibrations come from a rule of ours, which turns a gas's rigid motions into soft vibrations and is fitted to calculated ones, so their prefactors are only typical ones. On 919 calculated states, most of them outside that fit, it misses the free energy's thermal part by 12% on average (about 13-fold in a rate at 280 °C), and by far more with bulky ligands, so it's shifted to match a like calculated state where there is one. Every site is taken to cover 0.2 nm², to match the calculated one, to ignore its neighbours and to trap each molecule that strikes it while it's empty. Desorption follows from that by detailed balance. “At once” marks a constant over kT/h, about 10¹³ s⁻¹, where this theory fails and no spread is given. A reaction's rate is how fast an unreacted site is converted for good, if that were its only reaction. A product can fall back until its by-product leaves, or until a further step uses it up, which is assumed to take a second. Only the time that a site spends unreacted is counted, so a rate can exceed that step's. An H atom that splits off an arriving molecule on a metal is assumed not to return. The rate includes the wait for a molecule, so it can't exceed the collisions, and methods that all reach that limit may still differ on the barrier. Tunnelling, other conformers and a weakly bound molecule's free gliding are left out, so the spread isn't the whole error. These are single steps on an ideal face, and not rates of growth.", "celsius": [150, 250, 350, 450], "gas_pressure_Pa": 10, "log10_collisions_with_a_site_per_second": [4.1, 4.1, 4.0, 4.0], "the_whole_molecule": {"vibrations": "calculated", "entropy_of_adsorption_J_per_mol_K_at_250_C_and_1_bar": -299, "desorption": {"log10_prefactor_per_second_at_250_C": 23.4, "arrhenius_activation_energy_eV_at_250_C": {"r²SCAN+rVV10": 2.97, "rev-vdW-DF2": 2.36, "optB88-vdW": 2.7}, "log10_rate_constant_per_second": {"r²SCAN+rVV10": [-11.9, -5.1, -0.6, 2.7], "rev-vdW-DF2": [-4.7, 0.7, 4.3, 6.9], "optB88-vdW": [-8.7, -2.5, 1.6, 4.6], "spread": [7.2, 5.8, 4.9, 4.2]}}, "log10_share_of_sites_taken_if_it_did_not_react": {"r²SCAN+rVV10": [0.0, 0.0, 0.0, 0.0], "rev-vdW-DF2": [0.0, 0.0, -0.5, -2.9], "optB88-vdW": [0.0, 0.0, 0.0, -0.7], "spread": [0.0, 0.0, 0.5, 2.9]}}, "reactions": [{"equation": "Hf(NEtMe)₄ → C₁₂H₃₁HfN₄* + H*, by C–H scission, on the face's metal atoms", "note": "By r²SCAN+rVV10 at 150 °C its H could return within a second, so its rate holds only if that H is carried off.", "vibrations": "calculated and estimated", "over_its_transition_state_from_the_bound_molecule": {"log10_prefactor_per_second_at_250_C": 14.2, "arrhenius_activation_energy_eV_at_250_C": {"r²SCAN+rVV10": 0.21, "rev-vdW-DF2": 0.2, "optB88-vdW": 0.26}, "log10_rate_constant_per_second": {"r²SCAN+rVV10": [11.7, 12.1, 12.5, 12.7], "rev-vdW-DF2": [11.8, 12.2, 12.5, 12.8], "optB88-vdW": [11.1, 11.7, 12.1, 12.4], "spread": [0.7, 0.5, 0.4, 0.4]}}, "log10_reverse_rate_constant_per_second": {"r²SCAN+rVV10": [12.5, 12.7, 12.9, 13.1], "rev-vdW-DF2": [12.3, 12.6, 12.8, 12.9], "optB88-vdW": [12.4, 12.7, 12.9, 13.0], "spread": [0.2, 0.1, 0.1, 0.2]}, "log10_chance_that_a_colliding_molecule_reacts_before_it_leaves": {"r²SCAN+rVV10": [0.0, 0.0, 0.0, 0.0], "rev-vdW-DF2": [0.0, 0.0, 0.0, 0.0], "optB88-vdW": [0.0, 0.0, 0.0, 0.0], "spread": [0.0, 0.0, 0.0, 0.0]}, "log10_rate_per_site_per_second_if_it_were_the_only_reaction": {"r²SCAN+rVV10": [4.1, 4.1, 4.0, 4.0], "rev-vdW-DF2": [4.1, 4.1, 4.0, 4.0], "optB88-vdW": [4.1, 4.1, 4.0, 4.0], "spread": [0.0, 0.0, 0.0, 0.0]}}, {"equation": "Hf(NEtMe)₄ → Hf(NEtMe)₃* + NEtMe*", "note": "By r²SCAN+rVV10 at 150 °C its product mostly falls back, so its rate rests on the assumed further step, and would be higher if that is quicker.", "vibrations": "calculated", "over_its_transition_state_from_the_bound_molecule": {"log10_prefactor_per_second_at_250_C": 12.7, "log10_rate_constant_per_second": {"r²SCAN+rVV10": [10.8, 11.2, 11.4, 11.6], "rev-vdW-DF2": [11.2, 11.5, 11.7, 11.8], "optB88-vdW": [11.0, 11.4, 11.6, 11.7], "spread": [0.4, 0.3, 0.3, 0.2]}}, "log10_rate_per_site_per_second_if_it_were_the_only_reaction": {"r²SCAN+rVV10": [1.1, 1.0, 0.9, 0.8], "rev-vdW-DF2": [1.5, 1.3, 0.7, -1.9], "optB88-vdW": [1.2, 1.1, 1.0, 0.2], "spread": [0.4, 0.3, 0.3, 2.7]}}]}, "notes_on_the_results": {"doubts": ["The bound molecule comes within 2.4 Å of its periodic image, so its energy includes that contact."]}, "run_times": ["placing of the adsorbate's starts, by geometry alone: 10 s on 4 vCPUs (AMD EPYC).", "relaxations with a learned potential, and not DFT, 2 runs (117 atoms): 2 to 58 s each on one shared H100.", "anneals by molecular dynamics, and relaxations with a learned potential, and not DFT, 3 runs (117 atoms): 44 to 77 s each on one shared H100.", "search for poses with the learned potential PET-MAD-S 1.6.0 and D3 (117 atoms): 2,175 s on 16 vCPUs (AMD EPYC).", "r²SCAN+rVV10 relaxation, with the learned potential PET-MAD choosing the steps, 14 runs (68 to 117 atoms): 107 to 679 s each on 16 vCPUs (AMD EPYC, Intel Xeon).", "r²SCAN+rVV10 single point, with a search for lower electronic states, 15 runs (68 to 117 atoms): 963 to 4,137 s each on 16 vCPUs (AMD EPYC, Intel Xeon).", "r²SCAN+rVV10 relaxation of a molecule in the DFT code, with the learned potential PET-MAD choosing the steps (49 atoms): 53 s on 16 vCPUs (AMD EPYC).", "r²SCAN+rVV10 single point of a molecule in the DFT code, with a search for lower electronic states (49 atoms): 85 s on 16 vCPUs (AMD EPYC).", "search for the step's paths with the learned potential PET-MAD and D3(BJ), 3 runs (117 atoms): 4,391 to 5,152 s each on 16 vCPUs (AMD EPYC).", "r²SCAN+rVV10 search for saddles and their ends in the DFT code, with the learned potential PET-MAD choosing the steps, 2 runs (117 atoms): 1,609 to 2,855 s each on 32 vCPUs (AMD EPYC).", "rev-vdW-DF2 single point, with a search for lower electronic states, 4 runs (68 to 117 atoms): 426 to 564 s each on 16 vCPUs (AMD EPYC, Intel Xeon).", "optB88-vdW single point, with a search for lower electronic states, 4 runs (68 to 117 atoms): 434 to 2,233 s each on 16 vCPUs (AMD EPYC, Intel Xeon).", "RPBE single point, with a search for lower electronic states, 4 runs (68 to 117 atoms): 375 to 1,610 s each on 16 vCPUs (AMD EPYC, Intel Xeon).", "rev-vdW-DF2 single point of a molecule in the DFT code, with a search for lower electronic states (49 atoms): 31 s on 16 vCPUs (AMD EPYC).", "optB88-vdW single point of a molecule in the DFT code, with a search for lower electronic states (49 atoms): 30 s on 16 vCPUs (AMD EPYC).", "RPBE single point of a molecule in the DFT code, with a search for lower electronic states (49 atoms): 24 s on 16 vCPUs (AMD EPYC).", "rev-vdW-DF2 single points on 3 structures in the DFT code, with a search for lower electronic states, 2 runs (117 atoms): 1,526 to 2,372 s each on 16 vCPUs (AMD EPYC, Intel Xeon).", "optB88-vdW single points on 3 structures in the DFT code, with a search for lower electronic states, 2 runs (117 atoms): 1,519 to 1,585 s each on 16 vCPUs (AMD EPYC).", "RPBE single points on 3 structures in the DFT code, with a search for lower electronic states, 2 runs (117 atoms): 1,500 to 1,828 s each on 16 vCPUs (AMD EPYC).", "r²SCAN+rVV10 force constants by finite differences in the DFT code, 21 runs (49 to 117 atoms): 220 to 10,124 s each on 16 vCPUs (AMD EPYC, Intel Xeon)."]}